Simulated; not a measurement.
{"formula": "Ba5Zn4Al", "space_group": "P4/mmm", "property": "relaxed structure and formation energy", "method": {"name": "r²SCAN", "program": "dft", "known_error": "On alloys and other crystals with few anions or none in our tests, it missed measured formation enthalpies by 0.05 eV per atom and volumes by 1.5% on average. Its competing phases and elements may have used any of our builds. Put on one zero, their energies agreed within 0.13 meV per atom in nine of ten, but about one magnetic run in fifty ended in another state."}, "notes": ["A learned potential took the relaxation's first steps, and DFT finished it. No distortion of lower symmetry was looked for, except any that an order of spins or orbitals brings, so the crystal may be unstable against one.", "The hull is built from a list of measured and predicted phases of these elements, in the same method. Most of those were relaxed by a learned potential and then loosely by DFT, which in a few left the potential's cell as it was.", "The states at the Fermi level are averaged over about 0.1 eV.", "A label such as Ba1 counts that element's sites, in the structure's order.", "The formation energy is relative to bcc Ba, hcp Zn and fcc Al.", "Our list of phases has no other structure of this formula, so none was compared."], "values": {"formation_energy_eV_per_atom": -0.141, "energy_above_hull_meV_per_atom": 65, "cohesive_energy_eV_per_atom": 2.11, "band_gap_eV": 0.0, "states_at_fermi_level_per_eV_per_atom": 0.69, "unenhanced_sommerfeld_coefficient_mJ_per_K2_per_mol_of_atoms": 1.62, "density_g_per_cm3": 4.73, "volume_Å3_per_atom": 34.26, "magnetic_order": "none", "dimensions_of_bonding": 3, "is_polar": false, "nearest_neighbours_Å": {"Ba–Zn": 3.51, "Ba–Al": 3.57}, "neighbours": {"Ba1": "8 Zn at 3.51 Å and 6 Ba (2 at 4.08 and 4 at 4.09 Å)", "Ba2": "8 Zn (4 at 3.53 and 4 at 3.56 Å) and 6 Ba (2 at 4.08 and 4 at 4.09 Å)", "Ba3": "4 Zn at 3.54 Å, 4 Al at 3.57 Å and 6 Ba (1 at 4.08, 4 at 4.09 and 1 at 4.20 Å)", "Zn1": "8 Ba (4 at 3.51 and 4 at 3.56 Å)", "Zn2": "8 Ba (4 at 3.53 and 4 at 3.54 Å) [cube]", "Al": "8 Ba at 3.57 Å"}, "shortest_distances_of_other_pairs_Å": {"Zn–Zn": 4.0}, "lowest_mixture_of_other_formulas": [{"formula": "Ba2Zn3", "space_group": "Immm", "share_of_atoms": 0.475, "formation_energy_eV_per_atom": -0.215, "structure_is_from": "Alexandria"}, {"formula": "Ba2Zn", "space_group": "I4/mmm", "share_of_atoms": 0.345, "formation_energy_eV_per_atom": -0.149, "structure_is_from": "the Materials Project"}, {"formula": "Ba4Al5", "space_group": "P6_3/mmc", "share_of_atoms": 0.18, "formation_energy_eV_per_atom": -0.292, "structure_is_from": "the Materials Project"}], "energy_above_that_mixture_meV_per_atom": 65}, "structure": {"cell": {"a": 4.087, "c": 20.512}, "sites": [["Ba", "1a", 0, 0, 0], ["Ba", "2g", 0, 0, 0.1988], ["Ba", "2g", 0, 0, 0.3977], ["Zn", "2h", 0.5, 0.5, 0.0975], ["Zn", "2h", 0.5, 0.5, 0.2979], ["Al", "1d", 0.5, 0.5, 0.5]], "relaxed_in": "r²SCAN", "before_relaxation": {"source": "a calculated one from the Alexandria database", "space_group": "P4/mmm", "cell": {"a": 4.124, "c": 20.562}, "sites": [["Ba", "1a", 0, 0, 0], ["Ba", "2g", 0, 0, 0.1994], ["Ba", "2g", 0, 0, 0.3994], ["Zn", "2h", 0.5, 0.5, 0.0982], ["Zn", "2h", 0.5, 0.5, 0.2993], ["Al", "1d", 0.5, 0.5, 0.5]]}}, "notes_on_the_results": {"notes": ["No lower state came from starting with parallel or opposed spins."]}, "run_times": {"relaxation_and_ground_state": ["The learned potential PET-MAD, first guess at the structure, which DFT may not use (10 atoms): 11 s on 4 vCPUs (Intel Xeon).", "r²SCAN single point, 10 runs (10 atoms): from 10 s to 22 s (both of those: 98 k-points, spin-polarised, light settings) on 4 vCPUs (AMD EPYC), summing to 2.7 min.", "r²SCAN single point, 2 runs (20 atoms, 50 k-points, spin-polarised, light settings): 11 to 13 s each on 16 vCPUs (AMD EPYC).", "r²SCAN relaxation (10 atoms, 128 k-points, 4 steps): 12 s on 16 vCPUs (AMD EPYC).", "r²SCAN single point with band energies (10 atoms, 128 k-points, bands at 96 k-points): 9 s on 16 vCPUs (AMD EPYC).", "Together these used 23 vCPU-minutes."]}}